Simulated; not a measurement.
{"formula": "Rh6IrGa", "space_group": "P4/mmm", "property": "Bader charges", "method": {"name": "r²SCAN, with Bader's analysis of the density", "program": "our DFT code", "known_error": "In our tests on over 100 crystals, our DFT code's and VASP's mean charges of an element differed by 0.01 e in the median, and by about 0.3 e at most, in perchlorates, where our DFT code's match a calculation with all the electrons."}, "notes": ["Sites are numbered by element in the order of the structure's list, and are given only where an element's atoms differ by 0.05 e or more.", "A Bader charge is not an oxidation state: in a salt it's usually smaller, and in an alloy it also counts how the atoms share the space.", "Our own script averages the atoms' charges, and gives any maximum of the density on a bond between two like atoms of a non-metal or metalloid to those atoms.", "Electrons between the atoms, as in an electride, count as an atom's unless the density has a maximum there.", "The values leave out spin–orbit coupling."], "values": {"mean_charges_e": {"Rh": -0.09, "Ir": -0.11, "Ga": 0.65}, "charges_of_unlike_sites_e": {"Rh1": 0.04, "Rh2": -0.24, "Rh3": -0.09}, "mean_basin_volumes_Å3": {"Rh": 14.1, "Ir": 15.0, "Ga": 11.1}}, "structure": {"cell": {"a": 3.804, "c": 7.63}, "sites": [["Rh", "1a", 0, 0, 0], ["Rh", "1b", 0, 0, 0.5], ["Rh", "4i", 0, 0.5, 0.2465], ["Ir", "1c", 0.5, 0.5, 0], ["Ga", "1d", 0.5, 0.5, 0.5]], "relaxed_in": "r²SCAN", "starting_structure": "a calculated one from the Alexandria database"}, "ground_state": {"method": "r²SCAN", "program": "our DFT code", "energy_above_hull_meV_per_atom": 10, "magnetic_order": "none"}, "run_times": {"this_property": ["Our DFT code, r²SCAN single point with Bader charges (8 atoms, 810 k-points): 45 s on 4 vCPUs (Intel Xeon)."]}}